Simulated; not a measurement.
{"title": "Diffusion of Pd through RhAl, by Al vacancies", "series": ["Guests in RhAl, on the Al site", "Pd in intermetallic compounds, on a host atom's site"], "method": "Plane-wave PAW DFT in our DFT code, in a neutral periodic cell of the ideal crystal, of fixed size, at 0 K, with no zero-point energy or spin–orbit coupling. The learned potential PET-OMat-S 1.0 proposed starting structures, and gives none of the values. r²SCAN relaxed them with quicker settings: a 2×2×2 k-mesh, a smearing of 0.2 eV, coarser grids, larger cores for a host's late metals, and plane waves that fade out around 390 eV. r²SCAN's energies are single points at those structures, on a 8×8×8 mesh (interpolated from a coarser one) with that cutoff at 450 eV and a search for lower electronic and magnetic states, and are extrapolated from a smearing of 0.1 eV to none. PBEsol, RPBE and optB86b-vdW gave single points on the coarse mesh, with spin only where r²SCAN has moments and with those structures stretched to each one's own lattice, and take r²SCAN's correction for the mesh.", "search": "The potential found 14 forms and tried 56 paths between them. r²SCAN then made 13 relaxations, screened the saddles that could matter by single points, and made 6 climbing-image elastic bands, from bent starts. No saddle's vibrations were calculated. The search allows one vacancy, within 5.4 Å of the guest, and at most one host atom on a wrong site, so it leaves out clusters of vacancies. This is diffusion through the perfect lattice, while in a real film grain boundaries are often much faster.", "definitions": "The migration barrier is the highest saddle of the lowest path found on which the guest can travel without end, over the defect's lowest form. The pair has to travel as a whole, so the vacancy must also get round the guest, or leave it and come back. A binding energy is positive where the two attract. The activation energies are the highest saddle over the lone guest on its site, with and without the cost of making the vacancy, and hold at low temperature while few guests are paired. But where a vacancy costs less than the binding energy, most guests on these sites are paired in equilibrium, so the one with equilibrium vacancies counts from the pair, and equals the migration barrier. Clusters aren't allowed for. A guest that prefers another sort of site has to pay that difference too. A removed host atom goes to a reservoir at either of two limits. Each is where the host meets that pure element (face-centred cubic Rh; face-centred cubic Al) or, if that comes first, where the other element's vacancies cost nothing. Each method has its own limits, which are named as in r²SCAN. These are outer bounds, which ignore antisites, the host's other compounds and any that the guest would form. A relaxation volume is by how much the defect would swell a free crystal, and directions are on the conventional cell's three axes.", "known_errors": "Against measurements, the main method's activation energies with equilibrium vacancies, taken at a pure element's chemical potential or midway between the two and not at these records' narrower limits, were 51% off on average (2.25 eV, and at worst 101% too high, for Mo in MoSi₂) for 10 cases in TiC, ZrC, NbC, NiAl, MoSi₂, TiSi₂, CoSi₂ and TiN, and 9 were too high. That misses our mark for the values. The other functionals erred alike. The cell's size and the search's limits explain a part. The rest, which wasn't tested, is probably that real samples are off stoichiometry, and diffuse by clusters of defects or along boundaries. So diffusion in a real film may be many decades faster. The barrier wasn't checked apart from the other terms. In tests, a final mesh 1.6 times as dense moved 9 barriers by 0.01 eV on average (0.4% of their size, and 0.03 eV at most), and 21 vacancies' formation energies by 0.03 eV on average (1.4% of their size, and 0.13 eV at most). Cells of twice the size moved 14 barriers by 0.09 eV on average (3.0% of their size, and 0.39 eV at most), and 12 vacancies' formation energies by 0.07 eV on average (2.3% of their size, and 0.29 eV at most). VASP in our DFT code's place moved 7 barriers by 0.01 eV on average (0.3% of their size, and 0.02 eV at most), and 4 vacancies' formation energies by 0.01 eV on average (0.3% of their size, and 0.02 eV at most). The search can miss a lower path or form. Of 53 routes that a test searched again, twice as hard and with other potentials, 4 ended with a saddle or a resting form over 0.1 eV lower, and 2 with one that much higher, by up to 23% of the barrier. Binding energies are less sure in proportion. The denser mesh moved 7 of them by 0.03 eV on average (9% of their size, and 0.06 eV at most), and the larger cells moved 10 by 0.04 eV (10%, and 0.14 eV at most).", "doubts": ["Some of these results are doubtful; see the notes after them."], "host": {"name": "RhAl", "structure": "CsCl type", "space_group": "Pm-3m (221)", "r²SCAN lattice constants, Å": [2.979, 2.979, 2.979], "r²SCAN bulk modulus, GPa": 213, "supercell": "108 sites, at least 12.64 Å from their images", "formation energy, eV per atom": {"r²SCAN": -1.16, "PBEsol": -1.09, "RPBE": -1.06, "optB86b-vdW": -1.07}, "r²SCAN mean Bader charges, e": {"Rh": -2.15, "Al": 2.15}, "r²SCAN chemical potentials, in eV from the pure elements'": {"Rh-rich (where Al vacancies cost nothing)": {"Rh": -0.2, "Al": -2.13}, "Al-rich (where Rh vacancies cost nothing)": {"Rh": -1.98, "Al": -0.34}}}, "values": {"migration barrier, eV": {"r²SCAN": 3.13, "PBEsol": 2.98, "RPBE": 2.79, "optB86b-vdW": 2.86}, "vacancy's formation energy, eV": {"against pure Al": {"r²SCAN": 2.13, "PBEsol": 2.22, "RPBE": 1.89, "optB86b-vdW": 2.02}, "Rh-rich (where Al vacancies cost nothing)": {"r²SCAN": 0.0, "PBEsol": 0.05, "RPBE": 0.0, "optB86b-vdW": 0.0}, "Al-rich (where Rh vacancies cost nothing)": {"r²SCAN": 1.78, "PBEsol": 1.98, "RPBE": 1.59, "optB86b-vdW": 1.73}}, "activation energy with equilibrium vacancies, eV": {"Rh-rich (where Al vacancies cost nothing)": {"r²SCAN": 3.32, "PBEsol": 3.2, "RPBE": 2.97, "optB86b-vdW": 3.04}, "Al-rich (where Rh vacancies cost nothing)": {"r²SCAN": 5.11, "PBEsol": 5.14, "RPBE": 4.56, "optB86b-vdW": 4.77}}, "binding energy of the lowest pair, eV": {"r²SCAN": -0.19, "PBEsol": -0.17, "RPBE": -0.19, "optB86b-vdW": -0.18}, "activation energy at a fixed concentration of vacancies, eV": {"r²SCAN": 3.32, "PBEsol": 3.15, "RPBE": 2.97, "optB86b-vdW": 3.04}, "r²SCAN binding energy of a pair 5.16 Å apart, eV": -0.23, "the path's highest hop that moves the guest": {"in which": "the guest moves 2.14 Å", "its top over the lowest pair, eV": {"r²SCAN": 1.84, "PBEsol": 1.68, "RPBE": 1.6, "optB86b-vdW": 1.63}}, "directions": "That barrier is for travel in all three dimensions.", "agreement": "r²SCAN, PBEsol, RPBE and optB86b-vdW put the migration barrier from 2.79 to 3.13 eV, a spread of 11% of r²SCAN's value."}, "rates": {"about": "Each is log₁₀ of a rate in s⁻¹, as ν exp(−E/kT) with that functional's energy. ν is 6.6 THz, the frequency in a sine-shaped well of the limiting hop's r²SCAN height, length and mass. That leaves out the entropy and the number of equivalent hops, which can add two or more decades, and an error of 0.1 eV is 0.75 decades at 400 °C.", "one pair's passages over the highest saddle": {"100 °C": {"r²SCAN": -29.4, "PBEsol": -27.4, "RPBE": -24.8, "optB86b-vdW": -25.7}, "400 °C": {"r²SCAN": -10.6, "PBEsol": -9.5, "RPBE": -8.0, "optB86b-vdW": -8.6}, "800 °C": {"r²SCAN": -1.9, "PBEsol": -1.2, "RPBE": -0.3, "optB86b-vdW": -0.6}}}, "the lowest form, in r²SCAN": {"form": "The guest is on a site of Al, 0.01 Å from its centre. Empty site: Al (4.2 Å from the guest).", "guest's nearest atoms' distances, Å": {"Rh": [2.66, 2.66, 2.67, 2.67, 2.67, 2.67, 2.67, 2.67], "Al": [2.9, 2.9, 2.91, 2.92, 2.93, 2.93]}, "guest's Bader charge, e": -0.39, "guest's Bader volume, Å³": 14.8, "guest's moment, μB": 0.0, "relaxation volume, Å³": -3.0, "atoms around the guest (x y z from it, Å)": "Rh 1.53 -1.54 1.53; Rh 1.53 1.54 1.53; Rh 1.53 -1.53 -1.55; Rh 1.53 1.53 -1.55; Rh -1.55 -1.53 1.54; Rh -1.55 1.53 1.54; Rh -1.55 -1.54 -1.55; Rh -1.55 1.54 -1.55; Al 0.01 -2.90 0.01; Al 0.01 2.90 0.01; Al 2.91 0.00 0.05; Al 0.05 0.00 2.92; Al -0.01 0.00 -2.93; Al -2.93 0.00 -0.01"}, "the highest saddle, in r²SCAN": {"on a hop in which": "an atom of Al moves 2.91 Å", "that atom's nearest atoms' distances, Å": {"Rh": [2.29, 2.36, 2.37], "Pd": [2.31]}, "guest's nearest atoms' distances, Å": {"Al": [2.31, 2.44, 2.45, 2.48, 2.51, 2.66], "Rh": [2.64, 2.72, 2.94, 2.97]}, "guest's Bader charge, e": -1.93, "guest's Bader volume, Å³": 21.0, "guest's moment, μB": 0.0, "relaxation volume, Å³": 4.4, "atoms around the guest (x y z from it, Å)": "Al -1.35 1.87 -0.05; Al 1.48 -1.20 -1.52; Al 1.47 -1.14 1.59; Al -1.61 -1.15 -1.49; Al -1.60 -1.14 1.56; Rh 1.28 1.84 1.39; Al 1.34 1.88 -1.31; Rh -0.07 -2.72 0.03; Rh -0.06 0.36 -2.92; Rh 2.96 0.31 0.01; Rh -0.10 0.32 3.03; Rh -3.12 0.30 0.04"}, "path": {"about": "Energies here are r²SCAN's with the quicker settings, over form A, which is the lowest with the final ones. These hops can be repeated without end, and each round advances the guest by 3.44 Å along [1 -1 -1] on average.", "forms": {"A": {"energy, eV": 0.0, "form": "The guest is on a site of Al, 0.01 Å from its centre. Empty site: Al (4.2 Å from the guest)."}, "B": {"energy, eV": 0.2, "form": "The guest is on a site of Al, 0.02 Å from its centre. Empty site: Al (3.0 Å from the guest)."}, "C": {"energy, eV": 1.41, "form": "The guest is on a site of Al, 0.36 Å from its centre. Empty or shared site: Rh (2.2 Å from the guest). An atom of Rh (3.6 Å from the guest) stands on a site of Al."}, "D": {"energy, eV": 1.03, "form": "The guest is on a site of Rh, 0.14 Å from its centre. Empty or shared site: Al (2.5 Å from the guest). An atom of Rh (2.7 Å from the guest) stands on a site of Al."}, "E": {"energy, eV": 1.27, "form": "The guest is on a site of Rh, 0.1 Å from its centre. Empty or shared site: Al (2.6 Å from the guest). An atom of Rh (2.6 Å from the guest) stands on a site of Al."}}, "hops": [{"from": "A", "to": "B", "in which": "an atom of Al moves 2.87 Å", "top, eV": 2.09}, {"from": "B", "to": "A", "in which": "an atom of Al moves 2.87 Å", "top, eV": 2.09}, {"from": "A", "to": "C", "in which": "an atom of Rh moves 2.16 Å", "top, eV": 1.94}, {"from": "C", "to": "D", "in which": "the guest moves 2.14 Å", "top, eV": 1.83}, {"from": "D", "to": "E", "in which": "an atom of Al moves 2.91 Å", "top, eV": 3.11}, {"from": "E", "to": "D", "in which": "an atom of Al moves 2.91 Å", "top, eV": 3.11}, {"from": "D", "to": "C", "in which": "the guest moves 2.14 Å", "top, eV": 1.83}, {"from": "C", "to": "A", "in which": "an atom of Rh moves 2.16 Å", "top, eV": 1.94}]}, "notes_on_the_results": {"doubts": ["In r²SCAN the guest and a vacancy on the Al sites still repel by 0.23 eV when 5.16 Å apart. If that comes from the cell's size, that site's solution, binding and activation energies are off by up to as much.", "A host atom's hop limits the path, and atoms can take wrong sites well under its top. Cycles with two host atoms on wrong sites weren't tried, so the barrier is an upper bound."]}, "run_times": ["r²SCAN relaxation of the perfect supercell, in our DFT code (108 atoms): 87 s on 16 vCPUs (AMD EPYC).", "r²SCAN single points at the full cutoff, on the fine mesh with a search for lower electronic states, and on the coarse mesh, in our DFT code, 8 runs (107 to 108 atoms): 43 to 53 s each on one H100.", "single points in PBEsol, RPBE, optB86b-vdW, in our DFT code, 4 runs (107 to 108 atoms): 9 to 27 s each on one H100.", "relaxations of a reference crystal or molecule in each functional, in our DFT code, 8 runs (1 to 2 atoms): 5 to 16 s each on 8 vCPUs (AMD EPYC, Intel Xeon).", "a search for forms and paths with the learned potential PET-OMat-S 1.0, which only proposes structures (107 atoms): 322 s on 8 vCPUs (AMD EPYC).", "a stretch of the search for the lowest path, which is many r²SCAN relaxations and elastic bands, in our DFT code (107 atoms): 93 s on one H100.", "a search for single sites' forms with the learned potential PET-OMat-S 1.0, which only proposes structures, 2 runs (107 to 108 atoms): 29 to 154 s each on 4 vCPUs (Intel Xeon).", "r²SCAN relaxations of one site, in our DFT code, 2 runs (107 to 108 atoms): 57 s each on 8 vCPUs (AMD EPYC, AMD EPYC 9755)."]}